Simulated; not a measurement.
{"formula": "MgMnB4", "space_group": "P6/mmm", "property": "altermagnetism and spin splitting", "method": {"name": "r²SCAN", "program": "dft", "known_error": "Its classing of a given order agreed with a second analysis for all 137 antiferromagnets in our tests, so it is as sure as the calculated order and structure."}, "notes": ["The remaining notes are on the crystal's structure and ground state.", "r²SCAN can give a metal moments that are too large, or that the real one lacks, and can choose the wrong order."], "caution": "The crystal's structure or ground state is in some doubt; see the notes after the results.", "values": {"is_altermagnet": false, "largest_spin_moment_within_a_sphere_μB": 3.12}, "structure": {"cell": {"a": 3.029, "c": 6.625}, "sites": [["Mg", "1a", 0, 0, 0], ["Mn", "1b", 0, 0, 0.5], ["B", "4h", "1/3", "2/3", 0.2665]], "relaxed_in": "r²SCAN", "starting_structure": "a calculated one from the Open Quantum Materials Database"}, "ground_state": {"method": "r²SCAN", "program": "dft", "energy_above_hull_meV_per_atom": 46, "magnetic_order": "antiferromagnetic", "kind_of_order_is_decided_in_this_method": false}, "notes_on_the_results": {"notes": ["In the calculated order, spins are parallel out to 6.06 Å, and opposed in all of the Mn–Mn pairs at 6.63 Å and in all at 7.28 Å. The real crystal's pattern can be another.", "It isn't an altermagnet, since a translation takes one spin's atoms to the other's, which makes the two spins' bands the same at every k-point. None of the orders that were searched is one.", "The remaining notes are on the crystal's structure and ground state.", "The crystal lies 46 meV per atom above another structure of this formula, one from OQMD in space group Pbam.", "The magnetic order is undecided, since the lowest states are too close to rank with confidence."]}}